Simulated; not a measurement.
{"formula": "Na4Mn3TiSe8", "space_group": "R-3m", "property": "band gap", "method": {"name": "HSE06, without phonons or spin–orbit coupling", "program": "dft", "known_error": "In our tests HSE06 and r²SCAN disagreed on which magnets are half-metals, as on Co₂MnSi and Co₂FeSi, and we have no test of one spin's gap against measurement."}, "notes": ["HSE06 exaggerates a metal's splitting of the spins, and can make a half-metal of one that really has no such gap, or no moments.", "The calculation keeps the crystal's symmetry, so it could miss a gap that needs orbitals or charges to order, or atoms to pair.", "The remaining notes are on the crystal's structure and ground state.", "Without a U, r²SCAN can turn an insulating sulfide or selenide with moments into a metal, as r²SCAN did GaV₄S₈ in our tests, though most such metals had no gap in HSE06 either.", "r²SCAN can give a metal moments that are too large, or that the real one lacks, and can choose the wrong order."], "caution": "The crystal's structure or ground state is in some doubt; see the notes after the results.", "values": {"band_gap_eV": 0.0, "gap_of_one_spin_eV": 1.83}, "structure": {"cell": {"a": 7.624, "c": 20.561}, "sites": [["Na", "3a", 0, 0, 0], ["Na", "9e", 0.5, 0, 0], ["Mn", "9d", 0.5, 0, 0.5], ["Ti", "3b", 0, 0, 0.5], ["Se", "6c", 0, 0, 0.2355], ["Se", "18h", 0.1633, 0.8367, 0.5699]], "relaxed_in": "r²SCAN", "starting_structure": "a calculated one from the Alexandria database"}, "ground_state": {"method": "r²SCAN", "program": "dft", "energy_above_hull_meV_per_atom": 2, "band_gap_eV": 0.0, "magnetic_order": "ferromagnetic", "kind_of_order_is_decided_in_this_method": false}, "notes_on_the_results": {"notes": ["It is a half-metal in HSE06: the minority spin has a gap of 1.83 eV, with the Fermi level about 0.5 eV above the gap's lower edge.", "In r²SCAN it is a half-metal too.", "The remaining notes are on the crystal's structure and ground state.", "The magnetic order is undecided, since the lowest states are too close to rank with confidence.", "The Ti ions lie on a symmetry axis and, by a rough count from the net moment, may have their d level partly filled, and no run started from a Jahn–Teller distortion that alternates from ion to ion. So r²SCAN could have missed a gap that needs such a distortion, or an order of the orbitals or charges."]}, "run_times": {"this_property": ["HSE06 single point with band energies (16 atoms, 4×4×4 k-mesh, bands at 3 k-points, spin-polarised): 2.9 min on 16 vCPUs (Intel Xeon).", "HSE06 single point with band energies (16 atoms, 4×4×4 k-mesh, bands at 3 k-points, spin-polarised): 3.1 min on 32 vCPUs (Intel Xeon).", "PBEsol+U single point, 4 runs (16 atoms, 2×2×2 k-mesh, spin-polarised): 21 to 34 s each on 4 vCPUs (Intel Xeon), summing to 1.9 min.", "PBEsol+U search for the lowest filling of the orbitals (16 atoms, 2×2×2 k-mesh, spin-polarised, light settings): 2.1 min on 4 vCPUs (Intel Xeon).", "PBEsol+U single point, 2 runs (16 atoms, 2×2×2 k-mesh, spin-polarised): 18 to 19 s each on 4 vCPUs (Intel Xeon).", "Together these used 2.8 vCPU-hours."]}}